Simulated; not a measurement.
{"formula": "TiMnAs2", "space_group": "P-3m1", "property": "optical response and colour of a metal", "method": {"name": "r²SCAN", "program": "dft", "known_error": "In our tests on 21 metals, its reflectance near 633 nm missed the measured one by 4 percentage points in the median, but by 19 to 28 in copper, TiN and AuAl₂, and in an earlier test by 38 in VN."}, "notes": ["The spectrum is that of independent particles, without local fields or spin–orbit coupling. The free electrons' damping isn't calculated, but taken as 0.1 eV. The transitions between bands are smeared by 0.1 eV, and their lifetimes, which would smooth peaks and dips, are left out.", "A reflectance is a flat surface's at normal incidence, and the colour is that of its mirror reflection in daylight. They and ε are means over polarisations. The film is free-standing and has that mean ε, and the sunlight is AM1.5G. The sphere is far smaller than the wavelength, and a value for a range is a mean over photon energy.", "These are the figures of the magnetic order that is given, and can change much with that order. The plasma energy and colour can be far off if the moments are false.", "The lowest plasmon is taken as the first energy at which ε₁ rises through zero with an ε₂ under 2, or under 5 if that zero is sharp. The strongest peak of energy loss can lie far higher. Over 8 eV ε₁ often grazes zero, so the plasmon can be many eV wide, and another zero could have counted. Its energy hasn't been tested against measurement.", "The remaining notes are on the crystal's structure and ground state.", "r²SCAN can give a metal moments that are too large, or that the real one lacks, and can choose the wrong order."], "values": {"unscreened_plasma_energy_of_free_electrons_eV": 4.28, "polarisation_of_plasmon_and_onset": "none, as they are those of the mean ε", "lowest_plasmon_eV": 19.09, "interband_onset_eV": null, "reflectance_percent": {"450 nm": 43, "550 nm": 48, "633 nm": 50, "650 nm": 50}, "permittivity_at_633_nm": {"ε1": 2.6, "ε2": 18}, "interband_ε2": {"0.5 eV": 14, "0.75 eV": 19, "1 eV": 27, "1.25 eV": 20, "1.5 eV": 18, "2 eV": 17, "3 eV": 13, "5 eV": 9.6}, "colour_CIELAB": {"L*": 75, "a*": -1, "b*": 5, "C*": 5}, "sunlight_absorbed_by_an_opaque_piece_percent": 48, "daylight_through_a_10_nm_film_percent": 28, "width_of_hyperbolic_range_eV": 0.0, "absorption_of_a_small_sphere_in_water_um2_per_um3": {"400 to 700 nm": 16, "700 to 1350 nm": 6.3}, "mean_interband_ε2_from_800_to_2500_nm": 20}, "structure": {"cell": {"a": 3.65, "c": 6.046}, "sites": [["Ti", "1a", 0, 0, 0], ["Mn", "1b", 0, 0, 0.5], ["As", "2d", "1/3", "2/3", 0.2536]], "relaxed_in": "r²SCAN", "starting_structure": "a calculated one, made by putting other elements into a structure from the Materials Project or the Crystallography Open Database and relaxing it with the learned potential PET-OMat"}, "ground_state": {"method": "r²SCAN", "program": "dft", "energy_above_hull_meV_per_atom": 0, "magnetic_order": "ferromagnetic"}, "notes_on_the_results": {"notes": ["The free electrons' plasma energy is 4.28 eV (4.2 across c and 4.4 along c). The mean ε₁ first rises through zero at 0.80 eV, but with an ε₂ of 24 that is too damped to count as a plasmon. The lowest zero that is sharp, or has little loss, is the plasmon at 19.09 eV.", "Up to 8 eV, the mean ε₂ of the transitions between bands has a local peak of 27 at 1.0 eV. It is already over 1 at 0.3 eV, the lowest energy that is looked at, so no onset is given. A clear window, in which it stays under 1 just above the plasmon, is looked for only where the plasmon lies under 5 eV.", "At 633 nm, depending on the polarisation, it reflects 48% across c and 52% along c, a contrast of 4 points.", "The absorption of a small sphere of it in water has no strong, clear peak between 0.5 and 5 eV, but rises to 52 μm² per μm³ by 5 eV. The sphere's plasmon needs ε₁ near −3.5 and a small ε₂.", "From 3.65 eV to 4.99 eV, ε₁ is negative for one polarisation and positive for another, and that is the widest of several such stretches. But to count as hyperbolic it has to be larger in size than ε₂ in both, and no such range is 0.05 eV wide. Within that stretch it comes nearest at 4.04 eV, where ε is 2.0 + 9.0i across c and −2.6 + 12i along c."]}, "run_times": {"this_property": ["r²SCAN single point with independent-particle optics (4 atoms, 3,600 k-points, 32 empty bands, spin-polarised): 2.7 min on 16 vCPUs (AMD EPYC)."]}}